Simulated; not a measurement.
{"formula": "Hf2Zn2In", "space_group": "Cmmm", "property": "relaxed structure and formation energy", "method": {"name": "r²SCAN", "program": "dft", "known_error": "On alloys and other crystals with few anions or none in our tests, it missed measured formation enthalpies by 0.05 eV per atom and volumes by 1.5% on average. Its competing phases and elements may have used any of our builds. Put on one zero, their energies agreed within 0.13 meV per atom in nine of ten, but about one magnetic run in fifty ended in another state."}, "notes": ["A learned potential took the relaxation's first steps, and DFT finished it. No distortion of lower symmetry was looked for, except any that an order of spins or orbitals brings, so the crystal may be unstable against one.", "The values with spin–orbit coupling rest on a further run, with no atom moved. All the others leave it out.", "The hull is built from a list of measured and predicted phases of these elements, in the same method. Most of those were relaxed by a learned potential and then loosely by DFT, which in a few left the potential's cell as it was.", "In our tests the cohesive energies of 22 transition metals missed by 0.4 eV per atom on average, and a compound carries its elements' errors in proportion.", "The states at the Fermi level are averaged over about 0.1 eV.", "The formation energy is relative to hcp Hf, hcp Zn and tetragonal In.", "Our list of phases has no other structure of this formula, so none was compared."], "values": {"formation_energy_eV_per_atom": -0.293, "energy_above_hull_meV_per_atom": 0, "cohesive_energy_eV_per_atom": 3.91, "band_gap_eV": 0.0, "states_at_fermi_level_per_eV_per_atom": 0.38, "unenhanced_sommerfeld_coefficient_mJ_per_K2_per_mol_of_atoms": 0.89, "density_g_per_cm3": 10.92, "volume_Å3_per_atom": 18.33, "magnetic_order": "none", "formation_energy_with_spin_orbit_eV_per_atom": -0.293, "band_gap_with_spin_orbit_eV": 0.0, "states_at_fermi_level_with_spin_orbit_per_eV_per_atom": 0.38, "dimensions_of_bonding": 3, "is_polar": false, "nearest_neighbours_Å": {"Zn–Zn": 2.5, "Zn–In": 2.74, "Hf–Zn": 2.85}, "neighbours": {"Hf": "6 Zn (2 at 2.85 and 4 at 2.87 Å), 4 In at 3.14 Å and 3 Hf (2 at 3.17 and 1 at 3.32 Å)", "Zn": "4 Zn (2 at 2.50 and 2 at 3.17 Å), 1 In at 2.74 Å and 6 Hf (2 at 2.85 and 4 at 2.87 Å)", "In": "2 Zn at 2.74 Å (180° apart), 8 Hf at 3.14 Å and 2 In at 3.17 Å [cuboctahedron]"}, "lowest_mixture_of_other_formulas": [{"formula": "HfZn2", "space_group": "Fd-3m", "share_of_atoms": 0.6, "formation_energy_eV_per_atom": -0.288, "structure_is_from": "the Materials Project"}, {"formula": "HfIn", "space_group": "P4/mmm", "share_of_atoms": 0.4, "formation_energy_eV_per_atom": -0.257, "structure_is_by_analogy": true}], "energy_above_that_mixture_meV_per_atom": -17}, "structure": {"cell": {"a": 4.273, "b": 13.533, "c": 3.17}, "sites": [["Hf", "4i", 0, 0.1228, 0], ["Zn", "4j", 0, 0.2977, 0.5], ["In", "2c", 0.5, 0, 0.5]], "relaxed_in": "r²SCAN", "before_relaxation": {"source": "a calculated one from the Open Quantum Materials Database", "space_group": "Cmmm", "cell": {"a": 4.318, "b": 13.651, "c": 3.161}, "sites": [["Hf", "4i", 0, 0.1213, 0], ["Zn", "4j", 0, 0.2975, 0.5], ["In", "2c", 0.5, 0, 0.5]]}}, "notes_on_the_results": {"notes": ["The relaxed crystal is itself among the listed phases, one from OQMD.", "No lower state came from starting with parallel spins."]}, "run_times": {"relaxation_and_ground_state": ["The learned potential PET-MAD, first guess at the structure, which DFT may not use (5 atoms): 12 s on 4 vCPUs (AMD EPYC).", "r²SCAN single point, 5 runs (5 atoms): from 9 s (360 k-points, light settings) to 18 s (936 k-points) on 4 vCPUs (AMD EPYC), summing to 64 s.", "r²SCAN relaxation (5 atoms, 432 k-points, 5 steps): 20 s on 4 vCPUs (AMD EPYC).", "r²SCAN relaxation (5 atoms, 936 k-points, 4 steps): 11 s on 16 vCPUs (AMD EPYC).", "r²SCAN single point with band energies (5 atoms, 480 k-points, bands at 382 k-points): 20 s on 4 vCPUs (AMD EPYC).", "r²SCAN single point with density of states (5 atoms, 256 k-points, 2,048-point k-mesh for the density of states): 21 s on 4 vCPUs (AMD EPYC).", "r²SCAN+SOC single point with density of states (5 atoms, 256 k-points, 2,048-point k-mesh for the density of states): 24 s on 16 vCPUs (Intel Xeon).", "Together these used 18 vCPU-minutes."]}}